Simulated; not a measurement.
{"formula": "La5RhTe4", "space_group": "I4/mmm", "property": "Bader charges", "method": {"name": "r²SCAN+rVV10, with Bader's analysis of the density", "program": "our DFT code", "known_error": "In our tests on over 100 crystals, our DFT code's and VASP's mean charges of an element differed by 0.01 e in the median, and by about 0.3 e at most, in perchlorates, where our DFT code's match a calculation with all the electrons."}, "notes": ["Sites are numbered by element in the order of the structure's list, and are given only where an element's atoms differ by 0.05 e or more.", "A Bader charge is not an oxidation state: in a salt it's usually smaller, and in an alloy it also counts how the atoms share the space.", "Our own script averages the atoms' charges, and gives any maximum of the density on a bond between two like atoms of a non-metal or metalloid to those atoms.", "Electrons between the atoms, as in an electride, count as an atom's unless the density has a maximum there.", "The values leave out spin–orbit coupling."], "values": {"mean_charges_e": {"La": 1.48, "Rh": -1.83, "Te": -1.39}, "charges_of_unlike_sites_e": {"La1": 1.52, "La2": 1.48, "La3": 1.46, "Te1": -1.34, "Te2": -1.45}, "mean_basin_volumes_Å3": {"La": 24.5, "Rh": 35.1, "Te": 41.9}}, "structure": {"cell": {"a": 4.529, "c": 31.693}, "sites": [["La", "2a", 0, 0, 0], ["La", "4e", 0, 0, 0.2051], ["La", "4e", 0, 0, 0.416], ["Rh", "2b", 0, 0, 0.5], ["Te", "4e", 0, 0, 0.1017], ["Te", "4e", 0, 0, 0.3079]], "relaxed_in": "r²SCAN+rVV10", "starting_structure": "a calculated one from the Alexandria database"}, "ground_state": {"method": "r²SCAN+rVV10", "program": "our DFT code", "energy_above_hull_meV_per_atom": 40, "magnetic_order": "none"}, "run_times": {"this_property": ["Our DFT code, r²SCAN+rVV10 single point with Bader charges (10 atoms, 256 k-points): 49 s on 4 vCPUs (AMD EPYC)."]}}